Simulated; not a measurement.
{"material": "amorphous In₀.₈Nb₀.₂O₁.₇ on Si", "family": "amorphous insulators on silicon, germanium and other cubic channels", "design": {"channel": "Si", "host": "In", "guest": "Nb", "share": 0.2, "nitrogen": 0}, "what": "one periodic stack of amorphous In₀.₈Nb₀.₂O₁.₇ and Si(001), with two interfaces", "formula": "In37Nb9O94Si88", "method": "A stack is periodic, with two abrupt interfaces on Si(001), and has no native oxide, interlayer, hydrogen or fixed charge. The insulator has just enough extra anions to take the electrons of the faces' cut bonds. The insulator was melted and quenched between the faces by the learned potential PET-MAD, with every mass set to 25 u, under restraints that keep the channel whole, its back bonds free of anions, the anions apart and the film unpolarised. Then r²SCAN relaxed it for up to about eight steps at one k-point, with the channel's inner planes held, and lined up the two sides by the potentials at their atoms. The insulator's edges are medians over 6 cells of the glass alone, which PET-MAD quenched and r²SCAN relaxed. They are from PBE0 with 1/ε∞ of exact exchange, in one snapshot of PET-MAD's zero-point and 300 K vibrations. The channel's edges are HSE06's at r²SCAN's lattice, with the valence edge raised as spin–orbit coupling raises r²SCAN's. The code is our DFT code, but for the channel's lattice and spin–orbit shift and the glass's ε∞, which are VASP's.", "check_against_measurements": {"summary": "This method failed its check, against internal photoemission from one group on 12 channels and photoemission from seven groups on silicon. Between channels, a change in the insulator's conduction edge over the channel's valence edge was 0.68 eV off (root mean square), where 0.5 was allowed and predicting no change gives 0.70. A change of insulator was 0.69 eV off for electrons, against 0.64, and 0.87 for holes, against 0.92. Without silica, both were about twice as far off as predicting no change. Against internal photoemission, the conduction edges of insulators other than silica lay 0.5 eV too low on silicon, on average, and 0.5 eV too high on germanium. Barriers for holes were 0.7 eV too high on average, and Al₂O₃'s and HfO₂'s on silicon 0.9 to 2.3 eV too high. Nine of the alloy channels weren't compared, SiGe among them. The channel's gap, which the barrier for electrons subtracts, is unchecked, as are the density, the permittivity and the bonds.", "properties": {}}, "caveats": ["The potential feels no long-range field, and it sets where the ions near the interface end up, and so the interface's dipole. Melting eight pairs again in r²SCAN moved their mean barriers by up to 0.7 eV, and the standard errors leave that out.", "A stack has a gap if r²SCAN gives it over 0.3 eV at its one k-point. The others are averaged in, and the mean is unsound if they are the majority.", "By our own rule, a cell is partly crystallised if its cations' strongest Bragg peak is over half a perfect crystal's. Glassy ones have 0.15 to 0.4 of it, and some lie between.", "The hybrid's gaps of these glasses can miss those of real films by about 2 eV either way. Silica's is 9.9 eV against a measured 8.9 (Afanas'ev and Stesmans, 2000)."], "this_stack": {"electron_barrier_ev": null, "hole_barrier_ev": null, "r2scan_gap_at_one_k_point_ev": 0.061}, "mean_of_all_stacks": {"electron_barrier_ev": null, "hole_barrier_ev": null, "percent_with_a_gap": 20.0}, "partly_crystallised": false, "strongest_bragg_peak_of_the_cations": 0.298, "mean_atom_of_the_channel_faces": {"bonds_to_insulator_anions": 2.125, "bonds_to_insulator_cations": 0.0, "bonds_along_the_face": 0.0, "share_with_under_four_bonds": 0.0}, "largest_force_left_ev_angstrom": 0.23, "quench_ps": 14.1, "structure_from_learned_potential": {"lattice_angstrom": [[10.88, 0.0, 0.0], [0.0, 10.88, 0.0], [0.0, 0.0, 32.616]], "sites_fractional": [["Si", 0.0159, 0.0227, 0.4167], ["Si", 0.2325, 0.2263, 0.4137], ["Si", 0.9921, 0.4708, 0.4142], ["Si", 0.2673, 0.7888, 0.4366], ["Si", 0.4818, 0.9851, 0.4164], ["Si", 0.7755, 0.2727, 0.4199], ["Si", 0.5268, 0.5329, 0.4166], ["Si", 0.7391, 0.7351, 0.4235], ["Si", 0.1289, 0.3689, 0.3712], ["Si", 0.3743, 0.1189, 0.3731], ["Si", 0.129, 0.8673, 0.3797], ["Si", 0.3735, 0.6385, 0.3779], ["Si", 0.6292, 0.3795, 0.3778], ["Si", 0.8734, 0.1286, 0.3759], ["Si", 0.628, 0.8717, 0.3781], ["Si", 0.8777, 0.6248, 0.3789], ["Si", 0.9981, 0.2475, 0.3319], ["Si", 0.2447, 0.995, 0.3337], ["Si", 0.0012, 0.7492, 0.3359], ["Si", 0.2566, 0.5051, 0.3344], ["Si", 0.5024, 0.252, 0.3352], ["Si", 0.7489, 0.9987, 0.3352], ["Si", 0.501, 0.7519, 0.3342], ["Si", 0.7536, 0.5018, 0.3346], ["Si", 0.125, 0.125, 0.2919], ["Si", 0.375, 0.375, 0.2919], ["Si", 0.125, 0.625, 0.2919], ["Si", 0.375, 0.875, 0.2919], ["Si", 0.625, 0.125, 0.2919], ["Si", 0.875, 0.375, 0.2919], ["Si", 0.625, 0.625, 0.2919], ["Si", 0.875, 0.875, 0.2919], ["Si", 0.0, 0.0, 0.2502], ["Si", 0.25, 0.25, 0.2502], ["Si", 0.0, 0.5, 0.2502], ["Si", 0.25, 0.75, 0.2502], ["Si", 0.5, 0.0, 0.2502], ["Si", 0.75, 0.25, 0.2502], ["Si", 0.5, 0.5, 0.2502], ["Si", 0.75, 0.75, 0.2502], ["Si", 0.125, 0.375, 0.2085], ["Si", 0.375, 0.125, 0.2085], ["Si", 0.125, 0.875, 0.2085], ["Si", 0.375, 0.625, 0.2085], ["Si", 0.625, 0.375, 0.2085], ["Si", 0.875, 0.125, 0.2085], ["Si", 0.625, 0.875, 0.2085], ["Si", 0.875, 0.625, 0.2085], ["Si", 0.0, 0.25, 0.1668], ["Si", 0.25, 0.0, 0.1668], ["Si", 0.0, 0.75, 0.1668], ["Si", 0.25, 0.5, 0.1668], ["Si", 0.5, 0.25, 0.1668], ["Si", 0.75, 0.0, 0.1668], ["Si", 0.5, 0.75, 0.1668], ["Si", 0.75, 0.5, 0.1668], ["Si", 0.125, 0.125, 0.1251], ["Si", 0.375, 0.375, 0.1251], ["Si", 0.125, 0.625, 0.1251], ["Si", 0.375, 0.875, 0.1251], ["Si", 0.625, 0.125, 0.1251], ["Si", 0.875, 0.375, 0.1251], ["Si", 0.625, 0.625, 0.1251], ["Si", 0.875, 0.875, 0.1251], ["Si", 0.0027, 0.997, 0.0862], ["Si", 0.2494, 0.2522, 0.0848], ["Si", 0.9998, 0.505, 0.0837], ["Si", 0.2503, 0.7515, 0.079], ["Si", 0.4968, 0.0, 0.0807], ["Si", 0.7417, 0.2515, 0.0826], ["Si", 0.5012, 0.5032, 0.0781], ["Si", 0.7466, 0.7469, 0.0811], ["Si", 0.1315, 0.3841, 0.0445], ["Si", 0.3606, 0.1277, 0.0399], ["Si", 0.1171, 0.8846, 0.0388], ["Si", 0.3756, 0.6306, 0.0329], ["Si", 0.6236, 0.3683, 0.0336], ["Si", 0.8722, 0.1163, 0.0481], ["Si", 0.6153, 0.8667, 0.0389], ["Si", 0.8746, 0.6172, 0.0383], ["Si", 0.9989, 0.2492, 0.0123], ["Si", 0.1993, 0.0485, 0.9964], ["Si", 0.9715, 0.7754, 0.9991], ["Si", 0.255, 0.4806, 0.9922], ["Si", 0.4575, 0.2661, 0.9947], ["Si", 0.7681, 0.9799, 0.004], ["Si", 0.4745, 0.7754, 0.9787], ["Si", 0.7962, 0.4514, 0.995], ["O", 0.999, 0.9813, 0.6506], ["O", 0.6038, 0.9963, 0.901], ["In", 0.0435, 0.0562, 0.5869], ["In", 0.282, 0.2601, 0.5249], ["In", 0.8685, 0.1781, 0.7689], ["O", 0.051, 0.5502, 0.808], ["O", 0.0229, 0.5243, 0.6904], ["O", 0.8618, 0.6804, 0.7294], ["O", 0.6939, 0.2615, 0.8803], ["O", 0.8893, 0.3693, 0.43], ["O", 0.0061, 0.6846, 0.5207], ["O", 0.029, 0.8586, 0.7292], ["Nb", 0.9362, 0.4395, 0.8194], ["O", 0.9646, 0.0142, 0.4656], ["O", 0.1903, 0.6617, 0.5906], ["O", 0.412, 0.5204, 0.598], ["O", 0.0945, 0.1735, 0.5289], ["O", 0.8543, 0.9503, 0.8906], ["O", 0.2442, 0.1442, 0.7817], ["O", 0.0373, 0.4624, 0.5869], ["O", 0.4582, 0.9247, 0.9692], ["O", 0.9496, 0.0168, 0.7956], ["O", 0.1792, 0.6644, 0.7529], ["O", 0.4695, 0.0524, 0.6116], ["O", 0.4983, 0.2879, 0.6376], ["In", 0.0353, 0.5851, 0.9151], ["In", 0.8628, 0.8651, 0.7599], ["O", 0.168, 0.8575, 0.4686], ["O", 0.3668, 0.836, 0.6501], ["O", 0.2999, 0.2073, 0.6836], ["In", 0.2778, 0.4868, 0.463], ["O", 0.4711, 0.3055, 0.5296], ["Nb", 0.7211, 0.7061, 0.8259], ["O", 0.6999, 0.2661, 0.5753], ["O", 0.4122, 0.1312, 0.8707], ["O", 0.1754, 0.8863, 0.8092], ["O", 0.4943, 0.3581, 0.822], ["O", 0.97, 0.4437, 0.8791], ["In", 0.906, 0.1793, 0.5048], ["O", 0.7851, 0.0202, 0.7266], ["O", 0.2629, 0.9946, 0.717], ["In", 0.5653, 0.1841, 0.8354], ["In", 0.7882, 0.1238, 0.9108], ["O", 0.7881, 0.2476, 0.6845], ["In", 0.207, 0.831, 0.926], ["O", 0.9894, 0.2647, 0.8244], ["O", 0.5844, 0.793, 0.6028], ["O", 0.0436, 0.7379, 0.9563], ["In", 0.7232, 0.0797, 0.5861], ["O", 0.8893, 0.3785, 0.7636], ["In", 0.6031, 0.976, 0.7511], ["O", 0.3863, 0.8831, 0.4364], ["O", 0.9163, 0.1774, 0.617], ["In", 0.6639, 0.6543, 0.7206], ["O", 0.9911, 0.1341, 0.7185], ["In", 0.3734, 0.4243, 0.8652], ["O", 0.7273, 0.0138, 0.6453], ["In", 0.5953, 0.2715, 0.6924], ["O", 0.5851, 0.7354, 0.9461], ["In", 0.5762, 0.1817, 0.498], ["O", 0.7991, 0.7945, 0.4638], ["In", 0.1129, 0.0105, 0.7577], ["O", 0.4594, 0.2847, 0.7398], ["O", 0.5153, 0.0782, 0.7021], ["O", 0.8354, 0.4927, 0.637], ["In", 0.7239, 0.8267, 0.9138], ["O", 0.3541, 0.7233, 0.9486], ["O", 0.3614, 0.3761, 0.9811], ["O", 0.901, 0.3416, 0.9885], ["O", 0.0999, 0.7473, 0.8777], ["O", 0.2172, 0.3274, 0.8789], ["In", 0.0055, 0.6185, 0.6244], ["O", 0.9631, 0.2049, 0.9137], ["In", 0.0154, 0.4957, 0.5182], ["In", 0.9197, 0.857, 0.5084], ["O", 0.2393, 0.0066, 0.9499], ["O", 0.6304, 0.6156, 0.783], ["O", 0.3583, 0.8952, 0.8862], ["In", 0.1893, 0.7471, 0.5296], ["O", 0.213, 0.4464, 0.5233], ["O", 0.0748, 0.5031, 0.4548], ["In", 0.2316, 0.4726, 0.588], ["O", 0.7472, 0.2179, 0.4667], ["O", 0.1342, 0.1173, 0.43], ["Nb", 0.8783, 0.084, 0.6744], ["O", 0.6955, 0.8578, 0.7911], ["In", 0.8645, 0.3551, 0.5933], ["O", 0.2184, 0.0528, 0.6177], ["In", 0.9966, 0.9067, 0.8494], ["Nb", 0.0779, 0.2292, 0.8743], ["Nb", 0.3627, 0.1443, 0.7382], ["O", 0.0875, 0.9137, 0.5437], ["O", 0.0948, 0.1561, 0.9877], ["O", 0.3204, 0.6078, 0.8523], ["O", 0.3393, 0.0775, 0.5167], ["Nb", 0.3506, 0.1753, 0.6308], ["O", 0.6682, 0.4453, 0.7203], ["O", 0.3655, 0.7983, 0.5487], ["In", 0.3057, 0.0135, 0.8336], ["O", 0.6869, 0.2157, 0.7855], ["In", 0.1677, 0.0253, 0.495], ["O", 0.1281, 0.0664, 0.8647], ["O", 0.5417, 0.0777, 0.4482], ["O", 0.8559, 0.8664, 0.9832], ["In", 0.6327, 0.4136, 0.7827], ["O", 0.8919, 0.7625, 0.8174], ["O", 0.5177, 0.5088, 0.8964], ["O", 0.7773, 0.5041, 0.9495], ["In", 0.4526, 0.6935, 0.8917], ["O", 0.4769, 0.1821, 0.9529], ["O", 0.177, 0.5136, 0.9516], ["In", 0.4465, 0.9624, 0.554], ["O", 0.8947, 0.3561, 0.5276], ["O", 0.6694, 0.5368, 0.5729], ["O", 0.6124, 0.032, 0.5364], ["In", 0.7036, 0.4606, 0.8939], ["In", 0.1932, 0.9111, 0.664], ["O", 0.7273, 0.0646, 0.9664], ["O", 0.5921, 0.7731, 0.8567], ["O", 0.5961, 0.8284, 0.7105], ["In", 0.8574, 0.4283, 0.699], ["In", 0.5481, 0.3878, 0.5823], ["O", 0.1074, 0.7349, 0.6661], ["O", 0.7664, 0.4939, 0.8293], ["Nb", 0.049, 0.6788, 0.7184], ["O", 0.4637, 0.0546, 0.7877], ["O", 0.8708, 0.0279, 0.5455], ["O", 0.2822, 0.674, 0.4702], ["Nb", 0.4531, 0.0321, 0.9224], ["O", 0.4621, 0.4615, 0.4537], ["O", 0.8578, 0.7273, 0.6069], ["In", 0.3908, 0.7078, 0.6055], ["O", 0.6336, 0.6293, 0.433], ["O", 0.6267, 0.617, 0.6602], ["O", 0.2691, 0.2898, 0.4575], ["In", 0.1859, 0.6918, 0.8175], ["In", 0.545, 0.9192, 0.6568], ["O", 0.2787, 0.2827, 0.5921], ["Nb", 0.7008, 0.6566, 0.6115], ["O", 0.7821, 0.6633, 0.883]]}, "structure_after_r2scan": {"lattice_angstrom": [[10.88, 0.0, 0.0], [0.0, 10.88, 0.0], [0.0, 0.0, 32.616]], "sites_fractional": [["Si", 0.014, 0.0241, 0.4187], ["Si", 0.2309, 0.227, 0.4147], ["Si", 0.9912, 0.4705, 0.4138], ["Si", 0.2609, 0.7942, 0.4366], ["Si", 0.4814, 0.9835, 0.4169], ["Si", 0.7749, 0.2744, 0.42], ["Si", 0.5291, 0.5309, 0.4181], ["Si", 0.7395, 0.7344, 0.4242], ["Si", 0.1286, 0.3681, 0.3716], ["Si", 0.3745, 0.1206, 0.3746], ["Si", 0.1262, 0.8682, 0.3801], ["Si", 0.3791, 0.6304, 0.3763], ["Si", 0.6289, 0.3784, 0.3775], ["Si", 0.8726, 0.1275, 0.3763], ["Si", 0.6294, 0.8721, 0.3792], ["Si", 0.8773, 0.6251, 0.3794], ["Si", 0.9975, 0.2466, 0.3323], ["Si", 0.2455, 0.9961, 0.3346], ["Si", 0.0005, 0.7485, 0.3359], ["Si", 0.2554, 0.5034, 0.3342], ["Si", 0.5013, 0.2515, 0.3352], ["Si", 0.7483, 0.9979, 0.3352], ["Si", 0.5026, 0.7537, 0.3347], ["Si", 0.7535, 0.5022, 0.3349], ["Si", 0.125, 0.125, 0.2919], ["Si", 0.375, 0.375, 0.2919], ["Si", 0.125, 0.625, 0.2919], ["Si", 0.375, 0.875, 0.2919], ["Si", 0.625, 0.125, 0.2919], ["Si", 0.875, 0.375, 0.2919], ["Si", 0.625, 0.625, 0.2919], ["Si", 0.875, 0.875, 0.2919], ["Si", 0.0, 0.0, 0.2502], ["Si", 0.25, 0.25, 0.2502], ["Si", 0.0, 0.5, 0.2502], ["Si", 0.25, 0.75, 0.2502], ["Si", 0.5, 0.0, 0.2502], ["Si", 0.75, 0.25, 0.2502], ["Si", 0.5, 0.5, 0.2502], ["Si", 0.75, 0.75, 0.2502], ["Si", 0.125, 0.375, 0.2085], ["Si", 0.375, 0.125, 0.2085], ["Si", 0.125, 0.875, 0.2085], ["Si", 0.375, 0.625, 0.2085], ["Si", 0.625, 0.375, 0.2085], ["Si", 0.875, 0.125, 0.2085], ["Si", 0.625, 0.875, 0.2085], ["Si", 0.875, 0.625, 0.2085], ["Si", 0.0, 0.25, 0.1668], ["Si", 0.25, 0.0, 0.1668], ["Si", 0.0, 0.75, 0.1668], ["Si", 0.25, 0.5, 0.1668], ["Si", 0.5, 0.25, 0.1668], ["Si", 0.75, 0.0, 0.1668], ["Si", 0.5, 0.75, 0.1668], ["Si", 0.75, 0.5, 0.1668], ["Si", 0.125, 0.125, 0.1251], ["Si", 0.375, 0.375, 0.1251], ["Si", 0.125, 0.625, 0.1251], ["Si", 0.375, 0.875, 0.1251], ["Si", 0.625, 0.125, 0.1251], ["Si", 0.875, 0.375, 0.1251], ["Si", 0.625, 0.625, 0.1251], ["Si", 0.875, 0.875, 0.1251], ["Si", 0.0018, 0.9987, 0.0872], ["Si", 0.249, 0.2528, 0.085], ["Si", 0.0003, 0.5045, 0.0841], ["Si", 0.2521, 0.75, 0.0797], ["Si", 0.4967, 0.0011, 0.0812], ["Si", 0.7405, 0.253, 0.0828], ["Si", 0.4992, 0.5042, 0.0782], ["Si", 0.7474, 0.747, 0.0813], ["Si", 0.1313, 0.3848, 0.0449], ["Si", 0.3622, 0.1293, 0.0403], ["Si", 0.121, 0.8868, 0.0415], ["Si", 0.3741, 0.6308, 0.0323], ["Si", 0.6224, 0.3709, 0.0334], ["Si", 0.8736, 0.1194, 0.0493], ["Si", 0.6163, 0.8688, 0.0394], ["Si", 0.877, 0.6183, 0.0385], ["Si", 0.0013, 0.2486, 0.0135], ["Si", 0.2013, 0.0471, 0.9983], ["Si", 0.9777, 0.7794, 0.0022], ["Si", 0.2489, 0.4846, 0.9928], ["Si", 0.4535, 0.2716, 0.9954], ["Si", 0.7697, 0.9826, 0.0069], ["Si", 0.4915, 0.7764, 0.9826], ["Si", 0.799, 0.4517, 0.9961], ["O", 0.9854, 0.9752, 0.6528], ["O", 0.6135, 0.0147, 0.8973], ["In", 0.0365, 0.0588, 0.5894], ["In", 0.2781, 0.265, 0.527], ["In", 0.8726, 0.1728, 0.7759], ["O", 0.0501, 0.541, 0.8101], ["O", 0.0136, 0.4924, 0.7119], ["O", 0.867, 0.6851, 0.731], ["O", 0.7151, 0.2574, 0.8818], ["O", 0.8882, 0.3706, 0.431], ["O", 0.0035, 0.6839, 0.5241], ["O", 0.0491, 0.8567, 0.7282], ["Nb", 0.9374, 0.4354, 0.8278], ["O", 0.9616, 0.0151, 0.4672], ["O", 0.1856, 0.6708, 0.5892], ["O", 0.4043, 0.5302, 0.6028], ["O", 0.0891, 0.1789, 0.5314], ["O", 0.8677, 0.951, 0.893], ["O", 0.2443, 0.1496, 0.7848], ["O", 0.0368, 0.469, 0.5853], ["O", 0.4705, 0.9254, 0.9682], ["O", 0.9579, 0.0094, 0.7982], ["O", 0.1793, 0.6594, 0.7555], ["O", 0.4495, 0.0543, 0.6175], ["O", 0.4849, 0.294, 0.6399], ["In", 0.0144, 0.6003, 0.9173], ["In", 0.8799, 0.8628, 0.7604], ["O", 0.1696, 0.8652, 0.4704], ["O", 0.3487, 0.8348, 0.6557], ["O", 0.3015, 0.2171, 0.6891], ["In", 0.2773, 0.4886, 0.4624], ["O", 0.4675, 0.3121, 0.5325], ["Nb", 0.7528, 0.7029, 0.8306], ["O", 0.6968, 0.2855, 0.5862], ["O", 0.4137, 0.1337, 0.8728], ["O", 0.184, 0.8826, 0.8118], ["O", 0.5272, 0.3529, 0.8289], ["O", 0.9884, 0.4332, 0.8827], ["In", 0.9001, 0.1801, 0.5053], ["O", 0.7885, 0.9973, 0.7239], ["O", 0.2669, 0.0009, 0.7194], ["In", 0.5794, 0.1685, 0.842], ["In", 0.8051, 0.1207, 0.9142], ["O", 0.7799, 0.2482, 0.6891], ["In", 0.2212, 0.8229, 0.9302], ["O", 0.0005, 0.2626, 0.8252], ["O", 0.5674, 0.8084, 0.606], ["O", 0.0499, 0.7501, 0.9589], ["In", 0.7239, 0.0966, 0.5898], ["O", 0.8315, 0.3643, 0.7794], ["In", 0.6122, 0.9781, 0.7582], ["O", 0.3852, 0.8786, 0.4343], ["O", 0.9121, 0.1817, 0.62], ["In", 0.6654, 0.6687, 0.7265], ["O", 0.9826, 0.1345, 0.7227], ["In", 0.3849, 0.4264, 0.8655], ["O", 0.7149, 0.0219, 0.6482], ["In", 0.5862, 0.2704, 0.6928], ["O", 0.6021, 0.7354, 0.9493], ["In", 0.5652, 0.1891, 0.4971], ["O", 0.7991, 0.7918, 0.4651], ["In", 0.121, 0.0077, 0.7617], ["O", 0.4719, 0.283, 0.7465], ["O", 0.5166, 0.0801, 0.7076], ["O", 0.8536, 0.5103, 0.6374], ["In", 0.7538, 0.8213, 0.9227], ["O", 0.3712, 0.7205, 0.9508], ["O", 0.3556, 0.379, 0.9807], ["O", 0.9001, 0.3382, 0.9895], ["O", 0.1172, 0.7453, 0.8802], ["O", 0.232, 0.3258, 0.8788], ["In", 0.9979, 0.6434, 0.6127], ["O", 0.9786, 0.2031, 0.9156], ["In", 0.0127, 0.4936, 0.5169], ["In", 0.9083, 0.8559, 0.5135], ["O", 0.2427, 0.0012, 0.9524], ["O", 0.6559, 0.6092, 0.7878], ["O", 0.3742, 0.8927, 0.8885], ["In", 0.1878, 0.7525, 0.5279], ["O", 0.2139, 0.452, 0.5235], ["O", 0.0741, 0.5042, 0.4545], ["In", 0.2284, 0.4783, 0.5886], ["O", 0.74, 0.222, 0.4665], ["O", 0.132, 0.119, 0.4314], ["Nb", 0.8699, 0.0811, 0.6783], ["O", 0.7107, 0.8403, 0.7923], ["In", 0.8699, 0.3627, 0.595], ["O", 0.2015, 0.0598, 0.6258], ["In", 0.0112, 0.9033, 0.8535], ["Nb", 0.0911, 0.2303, 0.8757], ["Nb", 0.3649, 0.1453, 0.7427], ["O", 0.0825, 0.9162, 0.5464], ["O", 0.0967, 0.1539, 0.9891], ["O", 0.3426, 0.6102, 0.8497], ["O", 0.3346, 0.0824, 0.5193], ["Nb", 0.3342, 0.1797, 0.6351], ["O", 0.6594, 0.4544, 0.7192], ["O", 0.3608, 0.8086, 0.5504], ["In", 0.3138, 0.0083, 0.8367], ["O", 0.6912, 0.134, 0.7918], ["In", 0.1614, 0.0304, 0.4981], ["O", 0.1379, 0.0668, 0.866], ["O", 0.5384, 0.0635, 0.453], ["O", 0.8584, 0.8674, 0.9859], ["In", 0.6377, 0.415, 0.7825], ["O", 0.9171, 0.7609, 0.8183], ["O", 0.5195, 0.5089, 0.901], ["O", 0.7853, 0.5038, 0.9495], ["In", 0.4673, 0.6986, 0.8941], ["O", 0.482, 0.1891, 0.9537], ["O", 0.1648, 0.5232, 0.9537], ["In", 0.4457, 0.971, 0.5574], ["O", 0.8881, 0.3569, 0.529], ["O", 0.6553, 0.5529, 0.5781], ["O", 0.6051, 0.0552, 0.5418], ["In", 0.6951, 0.4418, 0.8988], ["In", 0.1731, 0.9052, 0.6714], ["O", 0.7265, 0.057, 0.9666], ["O", 0.6338, 0.7582, 0.8666], ["O", 0.574, 0.8316, 0.7176], ["In", 0.8416, 0.4322, 0.6967], ["In", 0.5399, 0.3968, 0.5858], ["O", 0.0908, 0.709, 0.6662], ["O", 0.7791, 0.5123, 0.8428], ["Nb", 0.0483, 0.6579, 0.7205], ["O", 0.4533, 0.0415, 0.7899], ["O", 0.8642, 0.0328, 0.5478], ["O", 0.2763, 0.6763, 0.4688], ["Nb", 0.4666, 0.036, 0.924], ["O", 0.4631, 0.4628, 0.4557], ["O", 0.8474, 0.7511, 0.5968], ["In", 0.3762, 0.7192, 0.6074], ["O", 0.6329, 0.6296, 0.434], ["O", 0.659, 0.6475, 0.6639], ["O", 0.2694, 0.2908, 0.4584], ["In", 0.191, 0.6854, 0.8198], ["In", 0.5283, 0.9257, 0.6635], ["O", 0.268, 0.2866, 0.5949], ["Nb", 0.694, 0.6824, 0.6111], ["O", 0.8502, 0.6842, 0.8917]]}, "definitions": "The barrier for holes is the channel's valence edge less the insulator's, and that for electrons is the insulator's conduction edge less the channel's. By our own rule, the glass's valence edge passes over one filled level for every 20 anions, which in oxides usually puts it 0.2 to 0.7 eV under the highest, and with nitrogen can put it further. Its conduction edge passes over up to as many empty levels that are spread over fewer than ten atoms.", "notes_on_the_results": {"why_null": "Most of this design's stacks have no gap, so charge can cross their interfaces and pin the line-up. The mean barriers are left null, as are those of each stack with no gap."}, "run_times": ["r²SCAN and HSE06 on the channel's crystal in our DFT code (8 atoms): 26 s on 16 vCPUs (Intel Xeon).", "melt, quench and vibrations of the glass with PET-MAD, 6 runs (108 atoms): 2,076 to 2,560 s each on 4 vCPUs (AMD EPYC).", "r²SCAN relaxation of the glass in our DFT code, 6 runs (108 atoms): 312 to 765 s each on 16 vCPUs (AMD EPYC, Intel Xeon).", "levels of the glass in our DFT code, once with HSE06 and twice with dielectric-dependent PBE0, 6 runs (108 atoms): 258 to 495 s each on 16 vCPUs (AMD EPYC).", "melt and quench of the insulator on the channel with PET-MAD, 10 runs (228 atoms): 718 to 1,462 s each on 16 vCPUs (AMD EPYC, Intel Xeon).", "r²SCAN relaxation of the stack in our DFT code, 10 runs (228 atoms): 144 to 581 s each on 16 vCPUs (AMD EPYC, Intel Xeon)."]}